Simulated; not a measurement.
{"material": "amorphous Al₂Be₂O₅ on monolayer MoS₂", "family": "amorphous insulators on monolayer channels", "design": {"channel": "MoS2", "host": "Al", "guest": "Be", "share": 0.5, "nitrogen": 0}, "what": "one periodic stack of amorphous Al₂Be₂O₅ and monolayer MoS₂, with two interfaces", "formula": "Al32Be32Mo12H8O84S24", "method": "A stack is periodic, with one perfect trigonal prismatic sheet of 12 formula units between the two faces of a film of the insulator. The film was melted and quenched alone by the learned potential PET-MAD, with every mass set to 25 u, and four hydrogens on each face, which extra anions balance (two H₂O in an oxide). Restraints kept it within 21 Å, the anions apart, and each hydrogen on an anion near its face. That potential, with D3's dispersion, laid the sheet on the film and set the stack's height. Then r²SCAN+rVV10 relaxed its atoms for up to about eight steps at Γ, and r²SCAN at one other k-point lined up the sheet and the film's middle by the potentials at their atoms. The insulator's edges are medians over 6 cells of the glass alone, which PET-MAD quenched and r²SCAN relaxed. They are from PBE0 with 1/ε∞ of exact exchange, in one snapshot of PET-MAD's zero-point and 300 K vibrations. The sheet is cut from the 2H crystal, as r²SCAN+rVV10 relaxes that. Its edges are the free sheet's in HSE06, each moved as spin–orbit coupling moves r²SCAN's. The code is our DFT code, but for the crystal, the spin–orbit shifts and the glass's ε∞, which are VASP's.", "check_against_measurements": {"summary": "This method failed its check, against 20 barriers for holes by photoemission on MoS₂ and WS₂ of one or more layers. A change of insulator was 1.31 eV off (root mean square), where 0.5 was allowed and predicting no change gives 1.28. The values were 1.0 eV off, and the worst, one each of TiO₂ and ZnO, 2.5 eV. Three changes of channel on silica were 0.95 eV off, against 0.57. Six conduction edges by internal photoemission were from 0.4 eV too low to 1.4 eV too high. These figures are from before hydrogen was tethered to the anions in the melt. The channel's gap, which the barrier for electrons subtracts, is unchecked, as are the density, the permittivity and the bonds.", "properties": {}}, "caveats": ["The barriers rest on the dipoles of the film's faces, which the potential and the assumed amount of hydrogen set, and the standard errors leave that out. The potential feels no long-range field, and nothing keeps a film unpolarised. So a stack's barriers are for the film's middle, between faces whose own can differ by 2 eV. An insulator that is grown on a sheet may meet it quite differently, and its screening of the sheet's gap isn't included.", "A stack has a gap if r²SCAN gives it over 0.3 eV at its one k-point. The others are averaged in, and the mean is unsound if they are the majority.", "By our own rule, a cell is partly crystallised if its cations' strongest Bragg peak is over half a perfect crystal's. Glassy ones have 0.15 to 0.4 of it, and some lie between.", "The hybrid's gaps of these glasses can miss those of real films by about 2 eV either way. Silica's is 9.9 eV against a measured 8.9 (Afanas'ev and Stesmans, 2000).", "The quick quench leaves defects in some films, such as molecules of water, or silicon with under four anions."], "against_photoemission": "This very pair wasn't compared. In the check's Al₂O₃ on monolayer MoS₂, the insulator's conduction edge over the channel's valence edge is 0.31 eV above one group's measured value, and the barrier for holes is 0.61 eV below one group's measured value. In the check's Al₂O₃ on multilayer MoS₂, the barrier for holes is within 0.1 eV of the median of 2 series of measurements (whose values span 0.0 eV). In the check's Al₀.₅₇Hf₀.₄₃O₁.₇₂ on multilayer MoS₂, the barrier for holes is 0.18 eV below one group's measured value. In the check's Al₀.₇₁Hf₀.₂₉O₁.₆₅ on multilayer MoS₂, the barrier for holes is 0.25 eV below one group's measured value. This design may miss by another amount.", "this_stack": {"electron_barrier_ev": 3.196, "hole_barrier_ev": 2.387, "r2scan_gap_at_one_k_point_ev": 2.066}, "mean_of_all_stacks": {"electron_barrier_ev": 2.913, "hole_barrier_ev": 2.667, "percent_with_a_gap": 100.0}, "partly_crystallised": false, "strongest_bragg_peak_of_the_cations": 0.242, "closest_pair_across_without_hydrogen": {"atoms": "S–O", "angstrom": 2.81}, "hydrogens_on_no_anion": 0, "oxygens_with_two_or_more_hydrogens": 0, "quench_ps": 14.7, "structure_from_learned_potential": {"lattice_angstrom": [[11.0, 0.0, 0.0], [-5.5, 9.526, 0.0], [0.0, 0.0, 22.969]], "sites_fractional": [["Mo", 0.1607, 0.6855, 0.0655], ["S", 0.8269, 0.3535, 0.9966], ["S", 0.8255, 0.3521, 0.1323], ["Mo", 0.3263, 0.0181, 0.0643], ["S", 0.994, 0.6854, 0.9975], ["S", 0.9921, 0.6839, 0.132], ["Mo", 0.159, 0.1849, 0.0641], ["S", 0.8275, 0.8535, 0.9973], ["S", 0.8273, 0.8542, 0.1328], ["Mo", 0.3257, 0.5198, 0.0647], ["S", 0.9927, 0.186, 0.9967], ["S", 0.9935, 0.1865, 0.1321], ["Mo", 0.4937, 0.8551, 0.0652], ["S", 0.1593, 0.5197, 0.9976], ["S", 0.1595, 0.5184, 0.133], ["Mo", 0.4926, 0.3532, 0.0633], ["S", 0.1593, 0.0163, 0.9976], ["S", 0.1613, 0.0192, 0.1321], ["Mo", 0.6608, 0.6869, 0.065], ["S", 0.3252, 0.3532, 0.9961], ["S", 0.3258, 0.3529, 0.1311], ["Mo", 0.8272, 0.0204, 0.0647], ["S", 0.494, 0.6893, 0.9987], ["S", 0.4934, 0.688, 0.1321], ["Mo", 0.6599, 0.1864, 0.064], ["S", 0.3261, 0.8513, 0.9972], ["S", 0.3276, 0.8546, 0.1333], ["Mo", 0.8259, 0.5181, 0.0645], ["S", 0.4923, 0.1853, 0.9959], ["S", 0.4923, 0.1876, 0.1308], ["Mo", 0.9937, 0.852, 0.0651], ["S", 0.6606, 0.5208, 0.9966], ["S", 0.6588, 0.5183, 0.1319], ["Mo", 0.9926, 0.3525, 0.0646], ["S", 0.6605, 0.0195, 0.9968], ["S", 0.6613, 0.0215, 0.1325], ["Be", 0.5322, 0.9514, 0.4516], ["Be", 0.1187, 0.1007, 0.6042], ["O", 0.4971, 0.482, 0.412], ["Al", 0.6091, 0.0504, 0.5651], ["O", 0.4016, 0.8343, 0.4167], ["O", 0.029, 0.3467, 0.4943], ["O", 0.1819, 0.6908, 0.5848], ["O", 0.984, 0.1134, 0.4218], ["O", 0.9966, 0.4578, 0.2802], ["O", 0.6016, 0.7635, 0.6923], ["Al", 0.7312, 0.9536, 0.6967], ["Al", 0.1436, 0.8499, 0.4423], ["O", 0.9737, 0.1943, 0.3135], ["Be", 0.447, 0.1067, 0.478], ["Al", 0.9238, 0.3171, 0.332], ["O", 0.7668, 0.8358, 0.5348], ["Be", 0.5592, 0.2357, 0.8329], ["Be", 0.3915, 0.5509, 0.5654], ["Al", 0.8999, 0.6801, 0.8184], ["O", 0.0796, 0.7826, 0.3705], ["O", 0.9744, 0.9364, 0.3353], ["Al", 0.3225, 0.5279, 0.839], ["O", 0.1674, 0.125, 0.8865], ["Be", 0.2858, 0.65, 0.607], ["Be", 0.4101, 0.001, 0.2683], ["Be", 0.6664, 0.5367, 0.4231], ["Al", 0.3915, 0.302, 0.4096], ["O", 0.1238, 0.2199, 0.6477], ["Al", 0.4057, 0.7943, 0.3429], ["O", 0.5304, 0.3617, 0.5889], ["Al", 0.2762, 0.2065, 0.8288], ["O", 0.32, 0.4313, 0.697], ["O", 0.6709, 0.1851, 0.8265], ["Be", 0.1553, 0.8486, 0.7806], ["O", 0.8041, 0.4781, 0.6526], ["O", 0.1657, 0.5109, 0.8618], ["Al", 0.5725, 0.5153, 0.8306], ["Be", 0.5067, 0.7882, 0.6401], ["O", 0.728, 0.4191, 0.4209], ["O", 0.7545, 0.0822, 0.7481], ["Be", 0.4001, 0.0799, 0.7561], ["O", 0.5367, 0.1115, 0.7257], ["Be", 0.1217, 0.4534, 0.4411], ["Be", 0.333, 0.0271, 0.5767], ["O", 0.3446, 0.1855, 0.6777], ["O", 0.7424, 0.6725, 0.3799], ["O", 0.8904, 0.0343, 0.842], ["Al", 0.8122, 0.1302, 0.8223], ["Be", 0.6892, 0.1866, 0.751], ["Al", 0.1438, 0.3921, 0.6501], ["Be", 0.493, 0.3888, 0.5261], ["O", 0.003, 0.7473, 0.5566], ["O", 0.4953, 0.5581, 0.2454], ["Al", 0.9066, 0.3167, 0.5524], ["Be", 0.6147, 0.1078, 0.2975], ["O", 0.2488, 0.496, 0.5934], ["O", 0.1497, 0.1507, 0.7694], ["O", 0.4882, 0.2489, 0.3617], ["O", 0.0317, 0.8587, 0.8119], ["O", 0.4261, 0.4769, 0.5194], ["O", 0.8266, 0.7291, 0.6554], ["Be", 0.1363, 0.164, 0.4054], ["O", 0.583, 0.9248, 0.5098], ["Be", 0.1238, 0.7407, 0.3145], ["O", 0.5584, 0.7104, 0.4581], ["Be", 0.4026, 0.5615, 0.2939], ["Al", 0.845, 0.0016, 0.5667], ["O", 0.8483, 0.9818, 0.6405], ["O", 0.2833, 0.0153, 0.2884], ["O", 0.8531, 0.8967, 0.738], ["O", 0.9146, 0.3027, 0.8508], ["Al", 0.9214, 0.7893, 0.3809], ["O", 0.2533, 0.9613, 0.7399], ["O", 0.533, 0.1574, 0.2582], ["O", 0.3639, 0.3066, 0.2578], ["O", 0.477, 0.6842, 0.3377], ["O", 0.1692, 0.7171, 0.7918], ["O", 0.3688, 0.391, 0.8274], ["O", 0.4564, 0.0553, 0.5402], ["Be", 0.4322, 0.553, 0.459], ["O", 0.7997, 0.1315, 0.5505], ["Al", 0.6889, 0.3643, 0.6026], ["O", 0.5879, 0.9572, 0.6397], ["O", 0.0525, 0.7847, 0.2632], ["Be", 0.2392, 0.011, 0.6773], ["Al", 0.4145, 0.2007, 0.2923], ["O", 0.942, 0.5564, 0.8461], ["Al", 0.4434, 0.6033, 0.7207], ["O", 0.405, 0.1578, 0.8151], ["Be", 0.7649, 0.4566, 0.4851], ["O", 0.2199, 0.2325, 0.4626], ["Al", 0.8599, 0.7475, 0.5174], ["Al", 0.182, 0.2651, 0.2871], ["Al", 0.8925, 0.0372, 0.3552], ["O", 0.1029, 0.4732, 0.7122], ["O", 0.0415, 0.6663, 0.6832], ["O", 0.2311, 0.6906, 0.3162], ["O", 0.2867, 0.9374, 0.6301], ["O", 0.5744, 0.5798, 0.7592], ["Al", 0.6368, 0.2506, 0.3928], ["O", 0.9717, 0.8312, 0.4548], ["Al", 0.731, 0.7064, 0.7217], ["O", 0.2405, 0.4508, 0.2946], ["O", 0.0236, 0.0911, 0.5478], ["Al", 0.9359, 0.4485, 0.6853], ["O", 0.1607, 0.7119, 0.4718], ["O", 0.5638, 0.1048, 0.438], ["Be", 0.1014, 0.5969, 0.8388], ["O", 0.3538, 0.6325, 0.7768], ["O", 0.0544, 0.4359, 0.3802], ["Al", 0.0534, 0.2008, 0.4891], ["O", 0.7211, 0.9201, 0.3694], ["O", 0.2701, 0.0192, 0.4628], ["O", 0.7519, 0.6659, 0.8578], ["Be", 0.104, 0.6935, 0.5332], ["Al", 0.2391, 0.2494, 0.7058], ["O", 0.4527, 0.262, 0.4797], ["Be", 0.1516, 0.5198, 0.3189], ["O", 0.8194, 0.3495, 0.7463], ["O", 0.3496, 0.7002, 0.6724], ["O", 0.1074, 0.1095, 0.2458], ["Be", 0.8756, 0.6288, 0.683], ["Be", 0.9186, 0.8931, 0.6639], ["Al", 0.623, 0.7416, 0.3869], ["Al", 0.1024, 0.9688, 0.2783], ["O", 0.6376, 0.1906, 0.6189], ["Al", 0.8112, 0.3836, 0.8224], ["O", 0.2799, 0.5562, 0.4493], ["Be", 0.5953, 0.789, 0.5186], ["Al", 0.1106, 0.7878, 0.624], ["O", 0.9713, 0.3643, 0.6232], ["O", 0.7362, 0.2194, 0.3382], ["O", 0.4918, 0.6054, 0.8753], ["O", 0.2755, 0.1383, 0.57], ["Be", 0.3931, 0.2445, 0.6155], ["O", 0.4962, 0.9466, 0.3006], ["Al", 0.2239, 0.6502, 0.7321], ["O", 0.0796, 0.9575, 0.6475], ["O", 0.4824, 0.711, 0.5787], ["O", 0.2393, 0.2218, 0.3565], ["O", 0.7948, 0.3867, 0.5369], ["Be", 0.292, 0.7004, 0.4505], ["Be", 0.284, 0.153, 0.4995], ["O", 0.7334, 0.5766, 0.4935], ["Be", 0.5611, 0.0773, 0.6651], ["Al", 0.9852, 0.9912, 0.7935], ["O", 0.6452, 0.3975, 0.8375], ["O", 0.8284, 0.6278, 0.7504], ["H", 0.5938, 0.6239, 0.2473], ["H", 0.9961, 0.4442, 0.2389], ["H", 0.434, 0.4083, 0.247], ["H", 0.0352, 0.7451, 0.2243], ["H", 0.5355, 0.6893, 0.8984], ["H", 0.7593, 0.7493, 0.8747], ["H", 0.08, 0.1239, 0.8921], ["H", 0.0171, 0.3647, 0.8584]]}, "structure_after_r2scan": {"lattice_angstrom": [[11.0, 0.0, 0.0], [-5.5, 9.526, 0.0], [0.0, 0.0, 22.969]], "sites_fractional": [["Mo", 0.0848, 0.6558, 0.0627], ["S", 0.7518, 0.3221, 0.9938], ["S", 0.7501, 0.3215, 0.1305], ["Mo", 0.2503, 0.9886, 0.0615], ["S", 0.9186, 0.6557, 0.9945], ["S", 0.9174, 0.6546, 0.1305], ["Mo", 0.0844, 0.1552, 0.0626], ["S", 0.7507, 0.8219, 0.9945], ["S", 0.7501, 0.8218, 0.1306], ["Mo", 0.2507, 0.4894, 0.0631], ["S", 0.9182, 0.1558, 0.9945], ["S", 0.9182, 0.1554, 0.1309], ["Mo", 0.4181, 0.823, 0.0623], ["S", 0.0837, 0.4887, 0.9951], ["S", 0.0836, 0.4887, 0.131], ["Mo", 0.4169, 0.3224, 0.0618], ["S", 0.0815, 0.9865, 0.9948], ["S", 0.0843, 0.9875, 0.13], ["Mo", 0.5833, 0.655, 0.0625], ["S", 0.2501, 0.3237, 0.9946], ["S", 0.2509, 0.3222, 0.1305], ["Mo", 0.7515, 0.9894, 0.0625], ["S", 0.4163, 0.6558, 0.9951], ["S", 0.4177, 0.657, 0.1306], ["Mo", 0.5842, 0.1561, 0.062], ["S", 0.2509, 0.8215, 0.9939], ["S", 0.2523, 0.8239, 0.1304], ["Mo", 0.751, 0.488, 0.062], ["S", 0.4173, 0.156, 0.9935], ["S", 0.4163, 0.1554, 0.1294], ["Mo", 0.9171, 0.8213, 0.0628], ["S", 0.5845, 0.489, 0.994], ["S", 0.5846, 0.4878, 0.1295], ["Mo", 0.9172, 0.3217, 0.0627], ["S", 0.5852, 0.9894, 0.9942], ["S", 0.5849, 0.9902, 0.1303], ["Be", 0.5495, 0.9586, 0.4519], ["Be", 0.1352, 0.1057, 0.6052], ["O", 0.5129, 0.4884, 0.4119], ["Al", 0.6254, 0.0566, 0.5655], ["O", 0.4175, 0.8412, 0.4173], ["O", 0.0453, 0.3521, 0.495], ["O", 0.1976, 0.6937, 0.5846], ["O", 0.9997, 0.1209, 0.4217], ["O", 0.0107, 0.4668, 0.281], ["O", 0.6191, 0.7701, 0.6941], ["Al", 0.7501, 0.9604, 0.6975], ["Al", 0.1586, 0.8564, 0.4426], ["O", 0.988, 0.2023, 0.3135], ["Be", 0.4627, 0.1123, 0.478], ["Al", 0.9378, 0.325, 0.3323], ["O", 0.7831, 0.8414, 0.5353], ["Be", 0.5809, 0.2414, 0.8336], ["Be", 0.4085, 0.5568, 0.5661], ["Al", 0.9214, 0.6887, 0.8198], ["O", 0.0951, 0.7921, 0.3702], ["O", 0.9879, 0.9445, 0.3349], ["Al", 0.3461, 0.538, 0.8416], ["O", 0.1962, 0.1359, 0.8911], ["Be", 0.3027, 0.6548, 0.6077], ["Be", 0.4252, 0.0112, 0.269], ["Be", 0.6823, 0.5437, 0.4233], ["Al", 0.4071, 0.3085, 0.4093], ["O", 0.1413, 0.2246, 0.6494], ["Al", 0.4213, 0.8032, 0.3431], ["O", 0.5479, 0.3685, 0.589], ["Al", 0.2997, 0.2145, 0.8315], ["O", 0.3394, 0.4358, 0.699], ["O", 0.6935, 0.1917, 0.828], ["Be", 0.1764, 0.8556, 0.7811], ["O", 0.8195, 0.4819, 0.6545], ["O", 0.1908, 0.5233, 0.8655], ["Al", 0.5936, 0.5219, 0.8322], ["Be", 0.5233, 0.7943, 0.6411], ["O", 0.7438, 0.4256, 0.4208], ["O", 0.7765, 0.0901, 0.749], ["Be", 0.4204, 0.0869, 0.7565], ["O", 0.5584, 0.1197, 0.7269], ["Be", 0.1361, 0.4598, 0.4418], ["Be", 0.348, 0.0313, 0.5761], ["O", 0.3626, 0.1901, 0.6777], ["O", 0.7576, 0.6801, 0.3802], ["O", 0.9178, 0.047, 0.8426], ["Al", 0.8382, 0.1415, 0.8227], ["Be", 0.7106, 0.194, 0.7525], ["Al", 0.1605, 0.3964, 0.6515], ["Be", 0.5097, 0.3951, 0.5262], ["O", 0.0191, 0.7521, 0.5569], ["O", 0.5058, 0.5732, 0.2426], ["Al", 0.9238, 0.3233, 0.5533], ["Be", 0.6297, 0.1167, 0.2964], ["O", 0.2661, 0.5001, 0.5951], ["O", 0.1728, 0.1581, 0.7718], ["O", 0.5029, 0.2559, 0.3609], ["O", 0.0537, 0.867, 0.8128], ["O", 0.4422, 0.4829, 0.5197], ["O", 0.8424, 0.7334, 0.6568], ["Be", 0.1523, 0.1722, 0.4048], ["O", 0.6017, 0.9327, 0.5099], ["Be", 0.1379, 0.7485, 0.3143], ["O", 0.5736, 0.7166, 0.4584], ["Be", 0.4154, 0.5709, 0.2936], ["Al", 0.8611, 0.0071, 0.5672], ["O", 0.8657, 0.9864, 0.641], ["O", 0.2979, 0.0257, 0.2876], ["O", 0.8717, 0.9031, 0.7391], ["O", 0.9369, 0.3127, 0.8533], ["Al", 0.9364, 0.7982, 0.3812], ["O", 0.2742, 0.9672, 0.7398], ["O", 0.5471, 0.1658, 0.2569], ["O", 0.3801, 0.3185, 0.2559], ["O", 0.4916, 0.6918, 0.3381], ["O", 0.1904, 0.7239, 0.7925], ["O", 0.3928, 0.4, 0.8334], ["O", 0.4728, 0.0609, 0.5401], ["Be", 0.4481, 0.5591, 0.4591], ["O", 0.8168, 0.1381, 0.5516], ["Al", 0.7063, 0.3711, 0.6032], ["O", 0.6063, 0.9638, 0.6407], ["O", 0.0671, 0.7938, 0.2626], ["Be", 0.2573, 0.0153, 0.6773], ["Al", 0.4297, 0.212, 0.2909], ["O", 0.9644, 0.5656, 0.8477], ["Al", 0.463, 0.6076, 0.7219], ["O", 0.4265, 0.1645, 0.8158], ["Be", 0.7822, 0.4634, 0.4851], ["O", 0.2359, 0.2389, 0.4622], ["Al", 0.8758, 0.7532, 0.5178], ["Al", 0.1957, 0.274, 0.2869], ["Al", 0.9062, 0.0456, 0.3555], ["O", 0.1212, 0.4789, 0.7132], ["O", 0.0567, 0.6704, 0.6834], ["O", 0.246, 0.6992, 0.3166], ["O", 0.3022, 0.9411, 0.6294], ["O", 0.594, 0.5854, 0.7607], ["Al", 0.651, 0.2575, 0.3926], ["O", 0.9868, 0.8377, 0.4551], ["Al", 0.7497, 0.7131, 0.7236], ["O", 0.254, 0.4592, 0.2948], ["O", 0.0403, 0.0965, 0.5484], ["Al", 0.9541, 0.4549, 0.6865], ["O", 0.1747, 0.7168, 0.4713], ["O", 0.5795, 0.1114, 0.4376], ["Be", 0.1242, 0.6061, 0.8409], ["O", 0.3729, 0.6365, 0.7779], ["O", 0.0681, 0.4432, 0.3809], ["Al", 0.0689, 0.2055, 0.4894], ["O", 0.7351, 0.9279, 0.3704], ["O", 0.2857, 0.0252, 0.4631], ["O", 0.7723, 0.6734, 0.8581], ["Be", 0.1191, 0.6971, 0.5331], ["Al", 0.2586, 0.2543, 0.7069], ["O", 0.4686, 0.2683, 0.4795], ["Be", 0.1657, 0.5281, 0.3201], ["O", 0.8404, 0.3572, 0.7482], ["O", 0.3668, 0.706, 0.6733], ["O", 0.1232, 0.1192, 0.245], ["Be", 0.8921, 0.6335, 0.6842], ["Be", 0.9359, 0.8976, 0.664], ["Al", 0.6378, 0.749, 0.3871], ["Al", 0.1169, 0.9784, 0.2784], ["O", 0.6538, 0.1969, 0.619], ["Al", 0.8327, 0.3924, 0.8243], ["O", 0.2952, 0.5619, 0.4493], ["Be", 0.6115, 0.7953, 0.5188], ["Al", 0.1268, 0.7908, 0.6241], ["O", 0.988, 0.3689, 0.6244], ["O", 0.7501, 0.2272, 0.3375], ["O", 0.5194, 0.625, 0.875], ["O", 0.2926, 0.1449, 0.5701], ["Be", 0.4108, 0.2506, 0.6154], ["O", 0.5105, 0.9553, 0.3004], ["Al", 0.2438, 0.6548, 0.7335], ["O", 0.0966, 0.9626, 0.6482], ["O", 0.4981, 0.7174, 0.5793], ["O", 0.2551, 0.2303, 0.3557], ["O", 0.8119, 0.3934, 0.5374], ["Be", 0.3073, 0.7064, 0.4507], ["Be", 0.3001, 0.1596, 0.4994], ["O", 0.7494, 0.5826, 0.4936], ["Be", 0.5819, 0.0855, 0.666], ["Al", 0.0055, 0.9975, 0.7933], ["O", 0.6658, 0.4031, 0.839], ["O", 0.8477, 0.6351, 0.7523], ["H", 0.6045, 0.638, 0.2454], ["H", 0.0138, 0.4557, 0.2395], ["H", 0.4471, 0.4201, 0.2448], ["H", 0.0411, 0.7494, 0.2249], ["H", 0.5734, 0.7253, 0.8789], ["H", 0.7776, 0.7283, 0.8917], ["H", 0.1026, 0.1233, 0.8918], ["H", 0.0387, 0.3747, 0.8615]]}, "definitions": "The barrier for holes is the channel's valence edge less the insulator's, and that for electrons is the insulator's conduction edge less the channel's. By our own rule, the glass's valence edge passes over one filled level for every 20 anions, which in oxides usually puts it 0.2 to 0.7 eV under the highest, and with nitrogen can put it further. Its conduction edge passes over up to as many empty levels that are spread over fewer than ten atoms.", "run_times": ["r²SCAN and HSE06 on the channel in our DFT code, 2 runs (3 to 12 atoms): 8 to 30 s each on 16 vCPUs (AMD EPYC, Intel Xeon).", "melt, quench and vibrations of the glass with PET-MAD, 6 runs (135 atoms): 2,128 to 3,064 s each on 4 vCPUs (AMD EPYC).", "r²SCAN relaxation of the glass in our DFT code, 6 runs (135 atoms): 170 to 282 s each on 16 vCPUs (AMD EPYC, Intel Xeon).", "levels of the glass in our DFT code, once with HSE06 and twice with dielectric-dependent PBE0, 6 runs (135 atoms): 142 to 281 s each on 16 vCPUs (AMD EPYC, Intel Xeon).", "melt and quench of the film with PET-MAD, 16 runs (156 atoms): 2,187 to 2,995 s each on 4 vCPUs (AMD EPYC).", "relaxation of the sheet on the film with PET-MAD and D3, 16 runs (192 atoms): 535 to 878 s each on 4 vCPUs (AMD EPYC).", "r²SCAN+rVV10 relaxation of the stack in our DFT code, 16 runs (192 atoms): 55 to 105 s each on 16 vCPUs (AMD EPYC, Intel Xeon)."]}